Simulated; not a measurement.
{"fragment": "CH3", "formula": "CH3", "covered_by": "(Cp)*, 3 in the cell, or 1.9 a nm²", "abbreviations": {"Cp": "cyclopentadienyl, C5H5"}, "face": "Ir(111)", "about": "Part of a network of reactions for the thermal atomic layer deposition of Ir on itself. The slab was cut from the crystal at rev-vdW-DF2's lattice (a = 3.859 Å), and is 11.1 Å thick, with its lowest 67% of atoms held. In rev-vdW-DF2's tests of this slab with Cl, CO and an adatom, a finer k-mesh than the energies' moved an energy of adsorption by up to 0.02 eV (1.0%), a wider cell (where the site was the same) by 0.05 eV (2.3%), and more held layers by 0.06 eV (2.9%), where the percentages are of those energies' mean size.", "method": "Plane-wave PAW DFT in our DFT code. rev-vdW-DF2 made the structures and vibrations, from starts that learned potentials proposed, and r²SCAN+rVV10, optB88-vdW and RPBE are single points on those structures. optB88-vdW is close kin to rev-vdW-DF2, so their agreement shows little. RPBE has no dispersion, so it binds large fragments too weakly, to the slab and to each other. A star marks what is adsorbed. Energies are electronic, with no zero-point energy unless they say so. PET-MAD ran with D3 dispersion. The slab is Ir150, with its lowest 100 atoms held, in a cell of 1.61 nm² by 27.5 Å, with a dipole correction. Its k-mesh is 2×2 shifted for structures and 3×3 shifted for energies, which are extrapolated from a Gaussian smearing of 0.2 eV. Each energy had a search for lower electronic states. rev-vdW-DF2's also tested for a magnet, and the other methods have spin only where it found one. In a bond or a structure the slab's atoms are marked (s) and the layer's (l), and z is from the slab's highest atom under the layer alone. Atoms count as bonded within 1.22 times the sum of their covalent radii plus 0.1 Å, and hollows of different stacking aren't told apart. Wavenumbers are with the slab held still, so by the reduced mass the stretch of a bond to one of its atoms is too low, by up to about half where that atom is much the lighter. The layer is held still too, so the stretch of a heavy atom's bond to one of its light atoms can be several times too low. The layer's copies are spectators, and whatever the equation names is added to them. Every structure has that same count, which stay whole on the slab but are arranged anew, and its energy is taken against the layer alone, as its own search arranged it, which needn't be the lowest way. What is added can squeeze the spectators into the rest of a small cell, which can cost more than on a wide face at this coverage. Only a metal atom that is added, bare or in a complex, may bond to spectators, and not if one of its ligands is their like. Any other bond to one counts as another species, and so as another step. Whether such a layer would form, or last at a process's temperature, isn't tested here.", "the_layer_alone_in_rev-vdW-DF2": {"copies_by_their_bonds": {"C to 1 Ir (×5)": 3}}, "known_errors": ["Against 9 binding energies of H, O and small molecules on Ru, Rh and Ir, derived from measurements, the mean absolute error was 0.33 eV (29% of the mean size) in rev-vdW-DF2, 0.49 (43%) in r²SCAN+rVV10, 0.33 (29%) in optB88-vdW and 0.29 (25%) in RPBE. In rev-vdW-DF2, all of them were too strong. RPBE's error is mostly that of NH₃ and two alkanes, which it binds too weakly or not at all. In rev-vdW-DF2, 7 differences between them of over 0.2 eV (0.61 on average) were 25% off, and 100% had the right sign. So rev-vdW-DF2 missed our pass mark (0.2 eV and 25%, with differences under 50% off and 85% right in sign). Trends between faces are barely tested. No measured case had a halogen, a precursor or a large ligand, or was on Mo or a compound.", "That check is of clean faces. Among spectators only two values were checked, water's binding among O on Ru and CO's barrier to burning among O on Rh (with 0.44 of a layer, against the measured 0.5), and the mean absolute error was 0.18 eV (20% of the mean size) in rev-vdW-DF2, 0.33 (37%) in r²SCAN+rVV10, 0.18 (21%) in optB88-vdW and 0.27 (30%) in RPBE. These are too few for a pass.", "A lower arrangement may exist. A fragment that is no step's reactant has seldom had such a start.", "Of 161 random states and tops on covered faces, a search twice as long from another seed found one lower by over 0.1 eV for 29 (18%), by 1.12 eV at most, and only a higher one for 25. It found one for 1 of the 2 that had none.", "In 14 random cases with no spin in the narrower cells, VASP's r²SCAN+rVV10 gave the saddles' heights over their two ends within 0.008 eV of this program's on average (1.0% of their mean size), and 0.04 eV at worst."], "search": "The learned potential PET-MAD relaxed 73 starts, and then 32 changes to the lowest. Some were set aside, as it bonded to a spectator (6 starts); a spectator broke up (3 starts). Another learned potential relaxed the lowest again. DFT relaxed 4 of the proposed structures.", "reaction": "CH3(g) → CH3*", "its_energy_eV": {"covered": {"rev-vdW-DF2": -2.15, "r²SCAN+rVV10": -2.1, "optB88-vdW": -2.13, "RPBE": -1.46, "range": "0.69 eV, 35% of their mean size (0.05 eV without RPBE)", "signs": "agree"}, "clean": {"rev-vdW-DF2": -2.22, "r²SCAN+rVV10": -2.16, "optB88-vdW": -2.19, "RPBE": -1.69}}, "rise_from_the_clean_face_eV": {"rev-vdW-DF2": 0.07, "r²SCAN+rVV10": 0.06, "optB88-vdW": 0.06, "RPBE": 0.22, "range": "0.16 eV, 156% of their mean size (0.01 eV without RPBE)", "signs": "agree"}, "in_rev-vdW-DF2": {"bonded": "C to 1 Ir", "bonded_on_the_clean_face": "C to 1 Ir", "bonds_to_the_slab_Å": {"C1–Ir(s)": [2.12]}, "own_bonds_Å": {"C1–H2": 1.1, "C1–H3": 1.1, "C1–H4": 1.1}, "bader_charge_e": -0.19, "bader_charges_e": {"C1": -0.14, "H2": -0.02, "H3": -0.02, "H4": -0.01}, "work_function_eV": {"the_layer_alone": 4.04, "with_it": 4.05}, "wavenumbers_cm-1": "157 185 279 482 735 748 1156 1402 1404 2916 2995 3003", "to_the_nearest_spectators_Å": ["H2–H(l) 2.17", "H3–H(l) 2.44", "C1–H(l) 2.62"], "structure_Å": "C1 0.00 0.00 2.04; H2 -0.47 -0.89 2.48; H3 -0.54 0.89 2.38; H4 1.04 0.07 2.39; Ir(s) -0.06 -0.13 -0.07; H(l) -2.57 -0.33 2.57; H(l) 0.00 3.27 2.48; H(l) 1.34 -2.19 2.55"}, "notes": ["Some of the clean face's values are from a cell of another width."], "run_times": ["a search for a fragment's layers with the learned potential PET-MAD (230 atoms): 4,885 s on 16 vCPUs (AMD EPYC).", "anneals by molecular dynamics, and relaxations with a learned potential, and not DFT (180 atoms): 146 s on one shared H100.", "relaxations with a learned potential, and not DFT, 2 runs (180 to 184 atoms): 1 s each on one shared H100.", "rev-vdW-DF2 relaxation of a slab in our DFT code, 8 runs (180 to 184 atoms): 257 to 781 s each on 16 vCPUs (AMD EPYC, Intel Xeon).", "a run of our DFT code that needed more memory, 3 runs (180 to 184 atoms): 338 to 517 s each on 16 vCPUs (AMD EPYC, Intel Xeon).", "rev-vdW-DF2 single point on a slab in our DFT code, with a search for lower electronic states, 3 runs (180 to 184 atoms): 644 to 957 s each on 32 vCPUs (AMD EPYC, Intel Xeon).", "a search for a fragment's poses with the learned potential PET-MAD (154 atoms): 278 s on 16 vCPUs (AMD EPYC).", "a search for a fragment's poses among spectators with the learned potential PET-MAD (184 atoms): 917 s on 16 vCPUs (Intel Xeon).", "r²SCAN+rVV10 single point on a slab in our DFT code, with a search for lower electronic states, 2 runs (180 to 184 atoms): 1,218 to 1,239 s each on 16 vCPUs (Intel Xeon).", "optB88-vdW single point on a slab in our DFT code, with a search for lower electronic states, 2 runs (180 to 184 atoms): 315 to 444 s each on 16 vCPUs (Intel Xeon).", "RPBE single point on a slab in our DFT code, with a search for lower electronic states, 2 runs (180 to 184 atoms): 505 to 559 s each on 16 vCPUs (Intel Xeon).", "rev-vdW-DF2 single point on a slab in our DFT code, with a search for lower electronic states (180 atoms): 213 s on 16 vCPUs (Intel Xeon).", "rev-vdW-DF2 force constants of an adsorbate by finite differences in our DFT code (184 atoms): 1,167 s on 16 vCPUs (AMD EPYC)."]}